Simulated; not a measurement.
{"formula": "Dy3GaS6", "space_group": "Cmc2_1", "property": "effective masses", "method": {"name": "r²SCAN without spin–orbit coupling or phonons, as the bare bands' conductivity masses, averaged over each edge's carriers at 300 K", "program": "Our DFT code and BoltzTraP2 26.3.1", "known_error": "We have no test with 4f electrons in the core, and in our tests against HSE06 with spin–orbit coupling, r²SCAN's mean masses were 8% off for the electrons of 12 semiconductors and 13% off for the holes of nine, which were mostly too light."}, "notes": ["A carrier's mass is the harmonic mean over directions.", "The distance to the next band is the least at one k-point, among the states within 0.1 eV of the edge.", "Real 4f levels, which are left out, can lie within the gap, and then take the place of a band edge.", "Coordinates of k are in the reciprocal axes of the conventional cell.", "The remaining notes are on the crystal's structure and ground state.", "Dy is calculated as trivalent, with its 4f electrons held in the core, so their moment and levels are left out. Its PAW file is pslibrary's, regenerated with an added f projector that was set by agreement with VASP.", "The gap in r²SCAN is usually too narrow, but the 4f levels that are left out, above all Pr's and Tb's, can really lie inside a wide gap, and make the real one narrower still."], "structure": {"cell": {"a": 10.668, "b": 13.246, "c": 6.44}, "sites": [["Dy", "4a", 0, 0.0981, 0], ["Dy", "8b", 0.1847, 0.4005, 0.0896], ["Ga", "4a", 0, 0.2992, 0.626], ["S", "4a", 0, 0.2825, 0.2764], ["S", "4a", 0, 0.4593, 0.7704], ["S", "8b", 0.1626, 0.0303, 0.2937], ["S", "8b", 0.1653, 0.2331, 0.8041]], "relaxed_in": "r²SCAN", "starting_structure": "a calculated one from the Materials Project"}, "values": {"electron_mass_mₑ": 0.82, "electron_masses_by_direction_mₑ": {"along a": 0.6, "along b": 0.96, "along c": 1.0}, "electron_density_of_states_mass_mₑ": 1.7, "effective_density_of_conduction_states_at_300_K_per_cm3": 5.7e+19, "conduction_bottom_at": "zone-boundary point k = (0, 1, 0)", "distance_to_the_next_conduction_band_eV": 0.0, "hole_mass_mₑ": 0.8, "hole_masses_by_direction_mₑ": {"along a": 0.39, "along c": 0.85, "along b": 24}, "hole_density_of_states_mass_mₑ": 1.5, "effective_density_of_valence_states_at_300_K_per_cm3": 4.6e+19, "valence_top_at": "Γ", "distance_to_the_next_valence_band_eV": 0.02}, "ground_state": {"method": "r²SCAN", "program": "our DFT code", "energy_above_hull_meV_per_atom": 0, "magnetic_order_without_4f_moments": "none"}, "run_times": {"this_property": ["Our DFT code, r²SCAN single point with band energies, 6 runs (20 atoms, 24 k-points): from 16 s (bands at 27 k-points) to 70 s (bands at 320 k-points) on 16 vCPUs (AMD EPYC), summing to 5.0 min.", "BoltzTraP2, band interpolation and Boltzmann transport (20 atoms, 7 bands, 669 irreducible k-points): 17 s on 4 vCPUs (AMD EPYC).", "Together these used 81 vCPU-minutes."]}}